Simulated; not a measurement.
{"formula": "Ba4La3F17", "space_group": "P1", "property": "point defect", "of": {"defect": "La on Ba's site", "site": ["Ba", "1a", 0, 0, 0]}, "method": {"name": "r²SCAN supercell at one k-point, searched from several starting structures in PBEsol, corrected for its size, and set against HSE06's band edges", "program": "VASP 6.6.1, with our DFT code for the band edges and the permittivity, and pydefect 0.10.1 for the correction"}, "notes": ["Only the nearest neighbours are listed, so longer bonds may be left out.", "The remaining notes are on the crystal's structure and ground state.", "The gap of a halide in r²SCAN is typically 25 to 35% too narrow, by our tests."], "caution": "Some of these results are doubtful; see the notes after them.", "values": {"stable_charges": null, "transition_levels": null}, "structure": {"cell": {"a": 9.575, "b": 9.58, "c": 9.618, "alpha": 73.19, "beta": 72.69, "gamma": 72.92}, "sites": [["Ba", "1a", 0, 0, 0], ["Ba", "1a", 0.0385, 0.6337, 0.7905], ["Ba", "1a", 0.4296, 0.8388, 0.6953], ["Ba", "1a", 0.4717, 0.473, 0.4725], ["Ba", "1a", 0.6248, 0.7884, 0.0478], ["Ba", "1a", 0.6755, 0.4254, 0.8497], ["Ba", "1a", 0.7802, 0.0441, 0.6344], ["Ba", "1a", 0.8422, 0.6804, 0.425], ["La", "1a", 0.1157, 0.2763, 0.5822], ["La", "1a", 0.1969, 0.8938, 0.3498], ["La", "1a", 0.2624, 0.5638, 0.1227], ["La", "1a", 0.3387, 0.2129, 0.9074], ["La", "1a", 0.5791, 0.1249, 0.2713], ["La", "1a", 0.9097, 0.3534, 0.1942], ["F", "1a", 0.0092, 0.5758, 0.116], ["F", "1a", 0.0648, 0.2899, 0.9604], ["F", "1a", 0.0849, 0.7787, 0.2252], ["F", "1a", 0.1178, 0.0472, 0.5296], ["F", "1a", 0.1815, 0.4914, 0.3946], ["F", "1a", 0.1888, 0.762, 0.9057], ["F", "1a", 0.2053, 0.3045, 0.1642], ["F", "1a", 0.2261, 0.0891, 0.7778], ["F", "1a", 0.2441, 0.3903, 0.6911], ["F", "1a", 0.2735, 0.992, 0.0828], ["F", "1a", 0.2805, 0.7198, 0.5664], ["F", "1a", 0.3502, 0.4618, 0.9009], ["F", "1a", 0.3792, 0.6889, 0.2481], ["F", "1a", 0.3842, 0.199, 0.4781], ["F", "1a", 0.4348, 0.9413, 0.3254], ["F", "1a", 0.4749, 0.6575, 0.9536], ["F", "1a", 0.4844, 0.3915, 0.19], ["F", "1a", 0.518, -0.0018, 0.8255], ["F", "1a", 0.541, 0.149, 0.03], ["F", "1a", 0.5613, 0.2816, 0.7122], ["F", "1a", 0.5984, 0.5975, 0.5995], ["F", "1a", 0.6526, 0.9442, 0.4826], ["F", "1a", 0.6977, 0.2483, 0.3842], ["F", "1a", 0.7101, 0.566, 0.2821], ["F", "1a", 0.7242, 0.748, 0.7438], ["F", "1a", 0.7579, 0.9072, 0.1907], ["F", "1a", 0.7814, 0.2275, 0.0888], ["F", "1a", 0.8076, 0.5287, 0.9924], ["F", "1a", 0.8703, 0.8792, 0.8751], ["F", "1a", 0.8996, 0.1917, 0.7596], ["F", "1a", 0.9351, 0.4864, 0.6631], ["F", "1a", 0.9318, 0.3595, 0.4335], ["F", "1a", 0.9867, 0.0822, 0.2741], ["F", "1a", 0.9857, 0.8138, 0.5294]], "relaxed_in": "r²SCAN", "starting_structure": "a guess, made by putting other elements into another crystal's structure, and relaxing or resizing it with learned potentials"}, "ground_state": {"method": "r²SCAN", "program": "our DFT code", "energy_above_hull_meV_per_atom": 0, "magnetic_order": "none"}, "notes_on_the_results": {"notes": ["Charges from +1 to −3 were calculated, in a supercell of 48 atoms whose images lie 9.6 Å apart. There, at one mean-value k-point, away from Γ, VASP relaxed 20 defect structures with PBEsol, and then, with r²SCAN, the best at each charge that the defect held. A relaxation stops, often at its first step in the second functional, once it is predicted to gain under 4 meV more in the first or 8 meV in the second, and that gain is counted. One that runs out of steps may have up to 50 meV left. The size correction (after Kumagai and Oba) uses a static permittivity of 13.8 to 17.8 by axis. Of three sites it is on the one that is lowest at a charge of +1, by 0.11 and 0.27 eV in PBEsol. Its other charges were started only there, and on another site its levels may differ. Of the eight sites that Ba has, only three were calculated.", "The band edges are HSE06's, by our DFT code, 8.3 eV apart. Aligned by the mean electrostatic potential, HSE06's valence-band top lies 1.00 eV below r²SCAN's, and its conduction-band bottom 0.62 eV above r²SCAN's, whose gap is 6.66 eV with the supercell's settings. Unless it is said below, a deep level stays put while those edges move, so its depth changes by that edge's shift.", "The defect's levels aren't settled, since at a charge of −1 and −2 the whole cell rearranged. Started from the same rearrangement, the perfect supercell gains nothing that matters in PBEsol, so the rearrangement is the defect's own, and reaches too far for this cell.", "The study goes on without counting those runs of the defect, so none of the numbers below is settled. That leaves no calculated state at a charge of −1 and −2, though one there may be stable. It may lie far lower, so any formation energy below may be far too high, and any charge beyond those that were calculated is a guess. As the Fermi level rises through the gap, the defect's charge goes from +1 to 0. (+1/0) lies 5.76 eV above the valence-band top and 2.52 eV below the conduction-band bottom: its electron traps itself on a single La (one with 10 F neighbours). That comes from the closed shell's own orbital, counted from the band edge, which avoids the self-interaction that spreads such a carrier. This level moves with that edge, so HSE06's shift is no part of its depth. A missing state could only deepen the donor level.", "At a charge of +1, it has 10 F at 2.42 to 2.65 Å, where Ba had 10 F at 2.62 to 2.93 Å. At a charge of 0 the defect has the trapped electron. 100% of its orbital is on one La. The La's 10 bonds to F, of 2.42 to 2.65 Å, lengthen by between 0.11 and 0.30 Å.", "Formation energy, not settled: −2.54 eV with the Fermi level in mid-gap (−6.68 eV at the valence-band top and −0.92 eV at the conduction-band bottom), under the conditions of growth that favour the defect most, with chemical potentials, counted from the elements at 0 K, of 0.00 eV for La and −0.62 eV for Ba, in equilibrium with elemental La and solid LaF₃ from the Materials Project. Under the conditions that favour it least, it costs 5.13 eV more. Where the energy is below zero, the defect would form until it had moved the Fermi level.", "At a charge of 0 the defect can capture a hole from the valence-band top, which frees 5.76 eV. Its luminescence isn't settled, since its levels aren't, so these numbers are only for information. The atoms then move, by 3.8 amu^½ Å in mass-weighted distance, and give 1.80 eV to phonons, so the emission peaks at 3.96 eV. Of that relaxation, 0.69 eV is the correction for the cell's size, mostly for the ions' polarisation beyond it. The motion and its forces are only those within the cell. By the forces that set off that motion, the phonons' mean energy is 38 meV, and so the Huang–Rhys factor is 48. That makes the band 0.61 eV wide at half its height in the cold, and 0.78 eV at 300 K. The two states' parabolas cross 2.2 eV up, which is the classical barrier to capture without light. Any error in HSE06's gap passes into these energies.", "At a charge of −1, −2 and −3 at least one starting structure didn't settle, or rearranged the whole cell, and is left out. Where La has a partly filled d or f shell, its levels are less sure, since r²SCAN misplaces such a shell. Much of the conduction-band bottom lies on La, whose 4f levels r²SCAN misplaces, so the defect's levels are less sure than usual.", "These further numbers aren't settled. States at a charge of −1 and −2 aren't counted, since the whole cell rearranged. If they are counted, then by r²SCAN's own states, at +1, 0, −1 and −2, without the trapped one, (0/−2) lies 1.17 eV below the conduction-band bottom, and the uncounted state at a charge of −1 misses being stable by 0.16 eV."], "on_the_method": {"known_error": "This sort of defect wasn't checked systematically, but donors' levels deeper than 0.1 eV were 0.4 eV from measured ones on average, and anion vacancies' 0.6 eV; formation energies were 0.5 eV off for Schottky and Frenkel pairs, nearly all in halides, and a like calculation of neutral oxygen vacancies was 0.8 eV off."}}, "run_times": {"this_property": ["Our DFT code, r²SCAN single point (48 atoms, 12 k-points): 8 s on 16 vCPUs (AMD EPYC).", "Our DFT code, HSE06 single point with band energies (48 atoms, 8 k-points, bands at 1 k-point): 7.0 min on 32 vCPUs (Intel Xeon).", "Our DFT code, r²SCAN single point with band energies (48 atoms, 3×3×3 k-mesh, bands at 4 k-points): 21 s on 16 vCPUs (Intel Xeon).", "Our DFT code, r²SCAN DFPT Γ-point phonons, permittivity and Born charges with their ground state (48 atoms, 12 k-points, further k-points of its own for the field's response): 6.0 min on 16 vCPUs (Intel Xeon).", "pydefect, finite-size charge corrections, 26 runs: 1 to 3 s each on 4 vCPUs, summing to 60 s.", "Its runs, timed or not, include those on the perfect crystal, and any on an element, but not those behind its hull of competing phases."]}}